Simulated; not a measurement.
{"material": "amorphous Ge₄₀Se₃₈Te₂₂", "nominal_atomic_percent": {"Ge": 40.0, "Se": 38.0, "Te": 22.0}, "how_its_cells_were_made": "A learned potential (a NEP) cooled 6 melts of about 100 atoms (starting temperature 1200 K) at 0.7 K/ps, under 0.3 GPa, and another, PET-MAD, annealed them. VASP, in r²SCAN+rVV10 without spin, then relaxed each glass's atoms and volume at 0 K. The melts were cooled under a load, which was chosen to bring six trial glasses near their measured densities. So fast a quench leaves more disorder than a real glass has, and the composition may really crystallise or unmix.", "cell": "Number 4 of 6. One cell's values scatter about the glass's.", "atoms_in_the_cell": {"Ge": 40, "Se": 38, "Te": 22}, "structure": {"method": "A learned potential's quench, last relaxed in r²SCAN+rVV10 by our DFT code.", "cubic_cell_side_angstrom": 14.403, "positions_angstrom": {"Ge": [[6.8, 14.08, 7.75], [0.07, 12.93, 4.67], [8.99, 13.24, 8.85], [13.09, 7.87, 9.31], [9.05, 7.69, 8.54], [6.79, 4.82, 2.2], [13.09, 3.35, 7.34], [5.04, 8.46, 2.74], [1.01, 4.43, 7.39], [8.16, 2.28, 1.21], [11.33, 10.27, 4.45], [6.73, 12.67, 4.8], [4.23, 4.67, 4.6], [14.34, 11.94, 11.09], [13.45, 1.68, 5.28], [1.75, 13.88, 2.26], [5.86, 8.65, 9.33], [3.0, 6.73, 7.61], [11.14, 10.98, 8.31], [0.5, 1.34, 11.59], [6.74, 6.74, 11.85], [7.51, 13.07, 0.61], [3.67, 1.27, 6.28], [11.35, 9.12, 0.67], [10.93, 14.32, 0.7], [3.58, 8.0, 12.48], [2.46, 13.41, 12.87], [0.57, 2.61, 0.64], [13.28, 8.8, 13.19], [0.01, 9.08, 2.46], [3.03, 7.28, 1.95], [3.63, 14.35, 9.37], [4.25, 11.46, 2.31], [8.92, 3.95, 8.76], [10.19, 4.42, 5.65], [11.02, 6.13, 11.65], [11.47, 2.98, 2.47], [8.54, 11.06, 1.79], [8.17, 0.23, 12.12], [0.05, 5.02, 12.21]], "Se": [[6.16, 6.26, 9.57], [2.26, 11.68, 11.08], [13.4, 13.95, 6.46], [10.5, 2.6, 0.3], [1.69, 4.23, 13.73], [9.72, 11.33, 10.17], [5.56, 1.56, 8.5], [7.91, 0.16, 5.66], [2.98, 4.61, 8.74], [2.9, 1.22, 11.53], [13.84, 1.02, 13.73], [13.64, 14.13, 10.4], [13.95, 3.27, 10.61], [13.7, 3.84, 2.27], [7.06, 1.81, 13.45], [13.2, 11.32, 13.04], [1.2, 7.15, 3.41], [4.98, 6.09, 13.3], [1.94, 0.98, 7.91], [11.36, 1.25, 4.09], [2.08, 8.19, 0.02], [4.82, 12.89, 13.3], [12.44, 5.16, 5.83], [8.88, 14.4, 2.22], [9.66, 13.14, 13.28], [2.26, 11.88, 1.09], [10.33, 12.75, 6.93], [9.87, 2.49, 7.0], [9.9, 4.61, 3.26], [7.94, 10.71, 4.15], [13.83, 13.92, 2.58], [0.71, 6.8, 6.96], [5.5, 9.99, 0.93], [2.58, 1.55, 1.5], [12.44, 5.45, 13.45], [2.42, 13.5, 4.52], [11.45, 8.48, 11.34], [4.57, 6.75, 5.78]], "Te": [[5.48, 13.71, 2.73], [6.86, 9.33, 11.68], [8.75, 8.79, 0.47], [6.26, 13.01, 11.21], [14.12, 10.36, 4.95], [6.32, 3.17, 4.36], [9.73, 1.02, 10.17], [11.23, 11.54, 1.87], [2.02, 3.37, 5.11], [1.05, 7.08, 11.03], [7.31, 9.43, 7.39], [3.31, 9.03, 8.81], [8.27, 5.79, 6.74], [11.14, 8.65, 7.08], [11.95, 7.93, 3.05], [8.78, 5.37, 12.74], [3.98, 4.83, 1.97], [5.1, 12.3, 6.84], [3.87, 10.07, 4.45], [13.75, 10.72, 8.83], [7.06, 7.18, 3.59], [11.48, 5.23, 9.22]]}}, "density": {"method": "The volume that VASP's r²SCAN+rVV10 gave after the learned potential's quench.", "known_error": "It was about 4% under the measured density in 32 chalcogenide glasses and films.", "g_per_cm3": 4.84}, "thermal_conductivity": {"method": "Calculated by the harmonic theory of Allen and Feldman, in r²SCAN+rVV10 without spin, by our plane-wave PAW DFT code. That relaxed the cell's atoms again at its volume, to 0.003 eV/Å, and found its force constants by perturbation theory, at 300 eV and Γ. They were interpolated to 4×4×4 wavevectors. The long-ranged forces of the Born charges are left out in this cell, where the filled and empty levels at that k-point, which may be a defect's, lie within 0.5 eV, and the levels there are smeared by 0.05 eV. A mode's diffusivity sums its couplings to the others by the heat flux, and we gave that sum's delta function a Gaussian's standard deviation of 0.36 meV, which is four spacings of the lower half of the modes. The modes have Bose–Einstein statistics, and the structure is frozen at every temperature. Anharmonicity, the long free paths of sound waves, any electrons' heat and a film's interfaces are left out.", "known_error": "It usually reads low, and it failed its check on changes. For about 35 chalcogenide glasses and films at room temperature, it gave a median of about 0.75 of the measured value, and 0.6 to 1.15 for eight in ten. Most bulk selenides read about 0.7, as did Ge₂Sb₂Te₅, the best-measured film, while one laboratory's films and two Te-rich glasses mostly read high. It followed the changes among bulk Ge–Ga–Se glasses, but among like tellurides it did worse than assuming none. Other temperatures are unchecked, and many such glasses soften or crystallise below 600 K.", "at_300_k_w_per_m_k": 0.158, "along_x_y_and_z_at_300_k_w_per_m_k": [0.169, 0.145, 0.159], "by_temperature_w_per_m_k": {"100 K": 0.145, "150 K": 0.152, "200 K": 0.155, "250 K": 0.157, "300 K": 0.158, "400 K": 0.159, "500 K": 0.159, "600 K": 0.159}}, "run_times": ["r²SCAN+rVV10 relaxation, perturbation theory and Allen–Feldman sums in our DFT code (100 atoms): 1,202 s on 16 vCPUs (AMD EPYC)."]}